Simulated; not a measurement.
{"formula": "Mo6Ga31", "space_group": "P-1", "property": "Bader charges", "method": {"name": "r²SCAN, with Bader's analysis of the density", "program": "our DFT code", "known_error": "In our tests on over 100 crystals, our DFT code's and VASP's mean charges of an element differed by 0.01 e in the median, and by about 0.3 e at most, in perchlorates, where our DFT code's match a calculation with all the electrons."}, "notes": ["Sites are numbered by element in the order of the structure's list, and are given only where an element's atoms differ by 0.05 e or more.", "A Bader charge is not an oxidation state: in a salt it's usually smaller, and in an alloy it also counts how the atoms share the space.", "Our own script averages the atoms' charges, and gives any maximum of the density on a bond between two like atoms of a non-metal or metalloid to those atoms.", "Electrons between the atoms, as in an electride, count as an atom's unless the density has a maximum there."], "values": {"mean_charges_e": {"Mo": 0.08, "Ga": -0.01}, "charges_of_unlike_sites_e": {"Mo1": 0.07, "Mo2": 0.11, "Mo3": 0.09, "Mo4": 0.09, "Mo5": 0.04, "Mo6": 0.06, "Ga1": -0.07, "Ga2": -0.04, "Ga3": 0.01, "Ga4": -0.01, "Ga5": -0.04, "Ga6": -0.07, "Ga7": -0.03, "Ga8": 0.0, "Ga9": -0.02, "Ga10": -0.01, "Ga11": -0.04, "Ga12": -0.03, "Ga13": 0.01, "Ga14": -0.04, "Ga15": 0.03, "Ga16": 0.05, "Ga17": 0.02, "Ga18": -0.05, "Ga19": 0.0, "Ga20": 0.01, "Ga21": -0.03, "Ga22": 0.09, "Ga23": 0.01, "Ga24": 0.03, "Ga25": -0.04, "Ga26": 0.0, "Ga27": 0.01, "Ga28": 0.04, "Ga29": 0.01, "Ga30": -0.04, "Ga31": -0.38, "Ga32": 0.02, "Ga33": 0.09}, "mean_basin_volumes_Å3": {"Mo": 16.3, "Ga": 17.5}}, "structure": {"cell": {"a": 9.501, "b": 9.477, "c": 14.471, "alpha": 80.85, "beta": 87.46, "gamma": 85.3}, "sites": [["Mo", "2i", 0.0619, 0.271, 0.2537], ["Mo", "2i", 0.1692, 0.7946, 0.1245], ["Mo", "2i", 0.1866, 0.3304, 0.5907], ["Mo", "2i", 0.3042, 0.8413, 0.4724], ["Mo", "2i", 0.3043, 0.3932, 0.9298], ["Mo", "2i", 0.4269, 0.9089, 0.8082], ["Ga", "1a", 0, 0, 0], ["Ga", "1e", 0.5, 0.5, 0], ["Ga", "1f", 0.5, 0, 0.5], ["Ga", "1g", 0, 0.5, 0.5], ["Ga", "2i", 0.0167, 0.2384, 0.7366], ["Ga", "2i", 0.0474, 0.7873, 0.4354], ["Ga", "2i", 0.071, 0.5313, 0.6713], ["Ga", "2i", 0.0793, 0.2621, 0.9169], ["Ga", "2i", 0.0855, 0.0384, 0.1748], ["Ga", "2i", 0.1127, 0.5664, 0.8505], ["Ga", "2i", 0.1085, 0.8246, 0.6074], ["Ga", "2i", 0.1487, 0.0402, 0.3641], ["Ga", "2i", 0.1619, 0.3143, 0.0847], ["Ga", "2i", 0.1689, 0.848, 0.7849], ["Ga", "2i", 0.1691, 0.5246, 0.2137], ["Ga", "2i", 0.2056, 0.3343, 0.4015], ["Ga", "2i", 0.2139, 0.5987, 0.0214], ["Ga", "2i", 0.2107, 0.0784, 0.5362], ["Ga", "2i", 0.2651, 0.8861, 0.9594], ["Ga", "2i", 0.2767, 0.7258, 0.3104], ["Ga", "2i", 0.2784, 0.1095, 0.7073], ["Ga", "2i", 0.3013, 0.5656, 0.5179], ["Ga", "2i", 0.3327, 0.4018, 0.733], ["Ga", "2i", 0.3406, 0.2365, 0.2449], ["Ga", "2i", 0.3499, 0.1436, 0.8788], ["Ga", "2i", 0.3698, 0.951, 0.1438], ["Ga", "2i", 0.3993, 0.6287, 0.8255], ["Ga", "2i", 0.4061, 0.7872, 0.6468], ["Ga", "2i", 0.4321, 0.6622, 0.1456], ["Ga", "2i", 0.4326, 0.9586, 0.3267], ["Ga", "2i", 0.4288, 0.4715, 0.3206], ["Ga", "2i", 0.4384, 0.2174, 0.0523], ["Ga", "2i", 0.4537, 0.303, 0.5445]], "relaxed_in": "r²SCAN", "starting_structure": "a calculated one from the Materials Project"}, "ground_state": {"method": "r²SCAN", "program": "our DFT code", "energy_above_hull_meV_per_atom": 21, "magnetic_order": "none"}, "run_times": {"this_property": ["Our DFT code, r²SCAN single point with Bader charges (74 atoms, 84 k-points): 16 min on 16 vCPUs (Intel Xeon)."]}}